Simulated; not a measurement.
{"formula": "CaIn2P2", "space_group": "P6_3/mmc", "property": "surface energy and band edges", "of": {"face": "(1 0 -1 0)", "termination": "In (out of InP), with P (out of InP) at 1.17 Å and Ca at 2.34 Å beneath it as cut"}, "method": {"name": "r²SCAN on a slab, with HSE06 for the band edges that are marked so", "program": "dft", "known_error": "In our tests on ten faces, ionisation energies were on average 0.4 eV off in HSE06 and 0.8 in r²SCAN, and up to 1.1 and 1.7 too low (MgO), and seven faces' affinities 0.3 and 0.4 eV off on average, and up to 0.9 and 1.2; the surface energy is untested."}, "notes": ["The band edges given are the crystal's own.", "The surface stress is rough: in our test on one face of a metal, it went from 0.8 to 1.9 N/m with the mesh and the thickness.", "The cut isn't flat, but goes round some atoms.", "The cut breaks 5.7 Ca–P (2.95 Å) and 5.7 In–P (2.62 Å) bonds per nm², for the two new faces together.", "The slab is bare and stoichiometric. A learned potential (PET-OMat) chose its cut and starting positions, from which r²SCAN relaxed it, with its middle held. A reconstruction may have been missed."], "caution": "Some of these results are doubtful; see the notes after them.", "structure": {"cell": {"a": 4.048, "c": 17.479}, "sites": [["Ca", "2a", 0, 0, 0], ["In", "4f", "1/3", "2/3", 0.1701], ["P", "4f", "1/3", "2/3", 0.6027]], "relaxed_in": "r²SCAN", "starting_structure": "a measured one from the Crystallography Open Database", "slab": {"atoms": 50, "thickness_A": 17.5, "surface_cell": {"a": 4.05, "b": 17.48, "gamma": 90.0}}}, "values": {"surface_energy_J_per_m2": 0.76, "ionisation_energy_eV": 3.05, "electron_affinity_eV": 2.22, "ionisation_energy_hse06_eV": 3.09, "electron_affinity_hse06_eV": 1.97, "work_function_eV": 3.45, "gap_at_face_eV": 0.0, "tensile_surface_stress_averaged_over_directions_N_per_m": 0.3, "outer_atoms_move_out_from_slab_middle_A": {"In": -0.54}}, "ground_state": {"method": "r²SCAN", "program": "dft", "energy_above_hull_meV_per_atom": 0, "magnetic_order": "none"}, "notes_on_the_results": {"notes": ["The face has states of its own at the Fermi level. Moments or a larger reconstruction could open a gap and lower the energy.", "In the slab's middle the Fermi level lies 0.4 eV under the crystal's gap. In a thick crystal, charge would pass between the face and the inside and bend the bands, so the ionisation energy and the affinity may be too low by about as much.", "HSE06 was run on a mesh that is coarse for a slab with no gap, so its band edges are less sure.", "The remaining notes are on the crystal's structure and ground state.", "At its size, the gap in r²SCAN is typically 20 to 40% too narrow, by our tests, and can be under half the real one."]}, "run_times": {"this_property": ["The learned potential PET-OMat, first guess at the structure, which DFT may not use (10 atoms): 13 s on 4 vCPUs (AMD EPYC).", "The learned potential PET-OMat, screening and relaxations of candidate slabs, 3 runs (at most 128 atoms): from 29 s (1 face) to 6.9 min (15 faces) on 16 vCPUs (AMD EPYC), summing to 9.3 min.", "r²SCAN relaxation in a fixed cell, 2 runs (30 atoms, cell with vacuum): 73 s (27 k-points, 4 steps) and 4.0 min (12 k-points, 6 steps) on 4 vCPUs.", "r²SCAN single point (30 atoms, 56 k-points, cell with vacuum): 4 s on one H100 GPU.", "r²SCAN single point, 2 runs: 47 s (10 atoms, 1,064 k-points) and 1.9 min (20 atoms, 532 k-points) on 4 vCPUs.", "r²SCAN relaxation in a fixed cell, 6 runs (cell with vacuum): from 24 s (20 atoms, 24 k-points, 6 steps) to 3.9 min (100 atoms, 15 k-points, 6 steps) on 16 vCPUs (AMD EPYC), summing to 8.8 min.", "r²SCAN single point, 7 runs (cell with vacuum): from 32 s (60 atoms, 6 k-points) to 5.3 min (100 atoms, 28 k-points) on 16 vCPUs (AMD EPYC), summing to 16 min.", "r²SCAN single point, 5 runs: from 22 s (20 atoms, 12 k-points, cell with vacuum) to 42 s (30 atoms, 10 k-points, cell with vacuum) on 4 vCPUs (AMD EPYC), summing to 2.8 min.", "HSE06 single point with band energies (10 atoms, 98 k-points, bands at 3 k-points): 22 s on 16 vCPUs (AMD EPYC).", "r²SCAN single point with band energies (10 atoms, 98 k-points, bands at 1 k-point): 9 s on 4 vCPUs (AMD EPYC).", "r²SCAN single point with band energies (40 atoms, 28 k-points, bands at 26 k-points, cell with vacuum): 66 s on 16 vCPUs (AMD EPYC).", "HSE06 single point, 3 runs (cell with vacuum): from 36 s (20 atoms, 12 k-points) to 10 min (60 atoms, 6 k-points) on 16 vCPUs (AMD EPYC), summing to 12 min.", "Together these used 14 vCPU-hours and 4 s of an H100.", "These runs were for 4 cuts of its faces together."]}}